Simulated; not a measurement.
{"formula": "Cs3Ge2Br5Cl2", "space_group": "I4/mmm", "property": "refractive index and optical absorption", "method": {"name": "r²SCAN+rVV10 by independent particles, moved to HSE06's gap, without excitons, local fields, phonons or spin–orbit coupling", "program": "dft", "known_error": "In our tests on 54 crystals with direct gaps over 1.2 eV, it missed the refractive index measured below the gap by 3% on average, while Abbe numbers were about a quarter too high, and absorption near the edge was often only half the measured."}, "notes": ["The onsets share the error of HSE06's gap. In our tests on 31 oxides and halides of Zn, Cd, Ga, In, Ge, Sn or Sb, HSE06's gap was nearly always narrower than the measured one, by 0.55 eV on average.", "Coordinates of k are in the reciprocal axes of the conventional cell."], "caution": "Some of these results are doubtful; see the notes after them.", "values": {"refractive_index_at_long_wavelengths": 2.3, "electronic_permittivity": 5.31, "refractive_index_at_589_nm": 2.71, "refractive_index_at_589_nm_by_polarisation": {"across c": 2.95, "along c": 2.18}, "birefringence_at_long_wavelengths": 0.389, "birefringence_at_589_nm": 0.775, "abbe_number": null, "onset_of_direct_absorption_at_1_per_μm_eV": 1.41, "onset_above_band_gap_eV": 0.0, "onset_of_direct_absorption_at_10_per_μm_eV": 2.11, "direct_absorption_at_589_nm_per_μm": 10, "efficiency_of_an_ideal_solar_cell_0.5_μm_thick_by_direct_absorption_percent": 33.2}, "structure": {"cell": {"a": 5.469, "c": 28.035}, "sites": [["Cs", "2a", 0, 0, 0], ["Cs", "4e", 0, 0, 0.1849], ["Ge", "4e", 0, 0, 0.3987], ["Br", "2b", 0, 0, 0.5], ["Br", "8g", 0, 0.5, 0.0983], ["Cl", "4e", 0, 0, 0.3067]], "relaxed_in": "r²SCAN+rVV10", "starting_structure": "a calculated one from the Alexandria database"}, "ground_state": {"method": "r²SCAN+rVV10", "program": "dft", "energy_above_hull_meV_per_atom": 24, "magnetic_order": "none"}, "notes_on_the_results": {"notes": ["Every transition is moved up by 0.37 eV, which makes the least direct gap 1.41 eV, as in HSE06. That is also its band gap.", "The transition across r²SCAN+rVV10's least direct gap, at the zone-boundary point k = (0.5, 0.5, 0), is allowed: its Kane energy 2|p|²/m is 4.09 eV, as a mean over polarisations (6.1 across c and 0.00 along c). Another strong transition lies only 0.04 eV higher, and isn't counted.", "Some polarisation reaches 1 per μm at 1.41 eV, and at 2.48 eV all of them do, a spread of 1.08 eV. By axis, it is first reached at 1.41 eV across c and 2.48 eV along c.", "Up to 8 eV, the mean ε₂, smoothed by 0.1 eV, has peaks of 4.4 at 2.9 eV, 4.0 at 3.6 eV, 3.7 at 5.0 eV and 2.5 at 5.6 eV.", "Light of 589 nm lies above the direct gap, so the index there is the real part of a complex one, which we haven't tested and which can change fast with the wavelength. The mean index doesn't rise from 656 nm to 486, where it is 2.47 and 2.46, so it has no Abbe number.", "Sunlight (AM1.5G) offers 32.6 mA/cm² above the band gap of 1.41 eV, of which a film 500 nm thick on a mirror, with no reflection at its front, absorbs 32.5. With only the radiative loss of a perfect absorber with that gap, a film's efficiency would be 33.2%.", "Spin–orbit coupling, which is left out, narrows the band gap by 0.07 eV, and may move the onsets by as much.", "The remaining notes are on the crystal's structure and ground state.", "At its size, the gap in r²SCAN+rVV10 is typically 20 to 40% too narrow, by our tests, and can be under half the real one."]}, "run_times": {"this_property": ["HSE06 single point with band energies (12 atoms, 49 k-points, bands at 2 k-points): 36 s on 16 vCPUs (Intel Xeon).", "r²SCAN+rVV10 single point with independent-particle optics (12 atoms, 49 k-points, 124 bands, k·p interpolation between the k-points): 62 s on 4 vCPUs (Intel Xeon).", "r²SCAN+rVV10 single point with independent-particle optics (12 atoms, 49 k-points, 1 k-point for the optics, 21 empty bands): 32 s on 4 vCPUs (Intel Xeon).", "Together these used 16 vCPU-minutes."]}}